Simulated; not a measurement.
{"formula": "C13H10Br2N2O", "space_group": "P2_12_12", "property": "relaxed structure and formation energy", "method": {"name": "r²SCAN+rVV10", "program": "dft", "known_error": "On molecular and organic crystals with hydrogen in our tests, none with a Hubbard U, it put 14 formation energies 0.1 eV per atom below their measured enthalpies, and made volumes 5% too small, on average. Its competing phases and elements may have used any of our builds. Put on one zero, their energies agreed within 0.13 meV per atom in nine of ten, but about one magnetic run in fifty ended in another state."}, "notes": ["The hull is built from a list of measured and predicted phases of these elements, in the same method. Most of those were relaxed by a learned potential and then loosely by DFT, which in a few left the potential's cell as it was.", "The formation energy leaves out zero-point energy, which matters with so much hydrogen, and in our tests those of compounds rich in N–H bonds lay 0.06 to 0.19 eV per atom below their measured enthalpies.", "The cohesive energy is relative to free atoms, and not to free molecules.", "An organic compound can lie far above the hull and still keep, since its bonds change only over high barriers.", "The groups are judged by their atoms' distances, and leave out bonds to metals.", "A label such as C1 counts that element's sites, in the structure's order.", "The formation energy is relative to graphite, H₂ molecules, O₂ molecules, N₂ molecules and solid Br₂.", "Our list of phases has no other structure of this formula, so none was compared.", "In a crystal of molecules, the gap in r²SCAN+rVV10 was typically 35 to 45% narrower than by G₀W₀ in our tests."], "values": {"formation_energy_eV_per_atom": -0.091, "energy_above_hull_meV_per_atom": 280, "cohesive_energy_eV_per_atom": 5.05, "band_gap_eV": 3.74, "gap_is_direct": false, "least_direct_gap_eV": 3.85, "density_g_per_cm3": 1.98, "volume_Å3_per_atom": 11.08, "magnetic_order": "none", "covalent_groups_of_non_metals_per_formula_unit": {"C13H10Br2N2O": 1}, "dimensions_of_bonding": 0, "is_polar": false, "nearest_neighbours_Å": {"H–N": 1.02, "C–H": 1.08, "C–O": 1.24, "C–C": 1.39, "C–Br": 1.9}, "neighbours": {"C1": "1 O at 1.24 Å and 2 N at 1.36 Å", "C2, C4, C6 and C7": "1 H at 1.08 Å and 2 C at 1.39 to 1.40 Å (C–C–C 118 to 121°)", "C3": "2 C at 1.40 Å and 1 N at 1.40 Å", "C5": "2 C at 1.39 Å (122° apart) and 1 Br at 1.90 Å", "H1, H3, H4 and H5": "1 C at 1.08 Å", "H2": "1 N at 1.02 Å, facing 1 O at 1.88 Å (N–H···O 149°)", "O": "1 C at 1.24 Å", "N": "1 H at 1.02 Å and 2 C at 1.36 and 1.40 Å (C–N–C 123°)", "Br": "1 C at 1.90 Å"}, "lowest_mixture_of_other_formulas": [{"formula": "C", "share_of_atoms": 0.464}, {"formula": "NH4Br", "space_group": "P-43m", "share_of_atoms": 0.429, "formation_energy_eV_per_atom": -0.6, "structure_is_from": "the Materials Project"}, {"formula": "H2O", "space_group": "R-3", "share_of_atoms": 0.107, "formation_energy_eV_per_atom": -1.067, "structure_is_from": "the Materials Project"}], "energy_above_that_mixture_meV_per_atom": 280}, "structure": {"cell": {"a": 9.323, "b": 14.696, "c": 4.527}, "sites": [["C", "2a", 0, 0, 0.2139], ["C", "4c", 0.1122, 0.2292, 0.0693], ["C", "4c", 0.1354, 0.1412, 0.1746], ["C", "4c", 0.1826, 0.6983, 0.4977], ["C", "4c", 0.1919, 0.3002, 0.1858], ["C", "4c", 0.2053, 0.7868, 0.597], ["C", "4c", 0.2394, 0.1256, 0.3907], ["H", "4c", 0.0319, 0.2414, 0.901], ["H", "4c", 0.0397, 0.068, 0.829], ["H", "4c", 0.1023, 0.6857, 0.3296], ["H", "4c", 0.1455, 0.8436, 0.5069], ["H", "4c", 0.2408, 0.5573, 0.5301], ["O", "2a", 0, 0, 0.4879], ["N", "4c", 0.0545, 0.07, 0.0521], ["Br", "4c", 0.1524, 0.4199, 0.0482]], "relaxed_in": "r²SCAN+rVV10", "before_relaxation": {"source": "a measured one from the Crystallography Open Database", "space_group": "P2_12_12", "cell": {"a": 9.537, "b": 14.752, "c": 4.562}, "sites": [["C", "2a", 0, 0, 0.21], ["C", "4c", 0.1102, 0.2283, 0.0746], ["C", "4c", 0.1355, 0.14, 0.1739], ["C", "4c", 0.1842, 0.6963, 0.5058], ["C", "4c", 0.1885, 0.2989, 0.19], ["C", "4c", 0.2083, 0.7844, 0.5989], ["C", "4c", 0.239, 0.1242, 0.3825], ["H", "4c", 0.0405, 0.2396, 0.9304], ["H", "4c", 0.045, 0.0664, 0.867], ["H", "4c", 0.1138, 0.685, 0.363], ["H", "4c", 0.1559, 0.8336, 0.5209], ["H", "4c", 0.2429, 0.5643, 0.5516], ["O", "2a", 0, 0, 0.4816], ["N", "4c", 0.0562, 0.0688, 0.0488], ["Br", "4c", 0.1501, 0.4184, 0.0594]]}}, "measured": ["Measured at 120 K: a = 9.537 Å, b = 14.752 Å and c = 4.562 Å (Crystal Structure Report Archive 685, 2008; COD 1519922). The relaxed volume is 3.4% smaller. In the measured cell, the relaxed fractional coordinates put every atom but H within 0.06 Å of its measured place, and every H within 0.19 Å. A measured place of H is often rough, above all where it was found with X-rays, which hardly see H and put it too near the atom that it is bonded to."], "notes_on_the_results": {"notes": ["DFT reaches this structure both by itself and after a learned potential has taken the relaxation's first steps. No distortion of lower symmetry was looked for, except any that an order of spins or orbitals brings, so the crystal may be unstable against one.", "The strongest bonds, judged by their lengths, form separate C₁₃H₁₀ON₂Br₂ groups, and the shortest contact between those is H–O at 1.88 Å. Between atoms other than H it is O–N at 2.80 Å.", "No moments survive from a start with parallel spins.", "The band gap is indirect, from the zone-boundary point k = (0, 0, 0.5) to the zone-boundary point k = (0.5, 0.5, 0). The least direct gap lies at a point near k = (0, 0, 0.34). Here k is in the reciprocal axes of the conventional cell."]}, "run_times": {"relaxation_and_ground_state": ["The learned potential PET-MAD, first guess at the structure, which DFT may not use (56 atoms): 17 s on 4 vCPUs (Intel Xeon).", "r²SCAN+rVV10 single point, 2 runs (56 atoms, 16 k-points, spin-polarised): 27 s each on 16 vCPUs (Intel Xeon).", "r²SCAN+rVV10 relaxation, 4 runs (56 atoms): from 8 s (12 k-points, 4 steps) to 43 s (16 k-points, 11 steps) on 16 vCPUs, summing to 1.7 min.", "r²SCAN+rVV10 single point with band energies, 3 runs (56 atoms, 16 k-points): from 14 s (bands at 35 k-points) to 43 s (bands at 46 k-points) on 16 vCPUs, summing to 76 s.", "Together these used 64 vCPU-minutes."]}}